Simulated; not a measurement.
{"formula": "NaSrCrF6", "space_group": "P2_1/c", "property": "refractive index and optical absorption", "method": {"name": "r²SCAN+U by independent particles, moved to HSE06's gap, without excitons, local fields, phonons or spin–orbit coupling", "program": "dft", "known_error": "We have no test on magnets, and in our tests on 54 other crystals with direct gaps over 1.2 eV, it missed the refractive index measured below the gap by 3% on average."}, "notes": ["In a magnet one shift for all transitions is crude, and those within an ion's own shell, which colour many such crystals, are missing.", "The onsets share the error of HSE06's gap. In our tests on 44 magnetic insulators of 3d metals, HSE06 missed the measured gap, mostly an edge of absorption, by 0.7 eV on average, and was usually too wide.", "Coordinates of k are in the reciprocal axes of the conventional cell.", "The remaining notes are on the crystal's structure and ground state.", "In our tests on five chlorides and bromides, the gap in r²SCAN with a U was up to 1.5 eV too narrow. We have tested no fluoride, whose gap may be several eV too narrow.", "r²SCAN+U can choose the wrong magnetic order, or give one to a crystal that really has none."], "caution": "The crystal's structure or ground state is in some doubt; see the notes after the results.", "structure": {"cell": {"a": 5.566, "b": 9.248, "c": 9.6, "beta": 93.34}, "sites": [["Na", "4e", 0.2232, 0.0458, 0.3956], ["Sr", "4e", 0.2648, 0.6728, 0.5106], ["Cr", "4e", 0.2679, 0.0801, 0.7353], ["F", "4e", 0.0326, 0.0225, 0.8621], ["F", "4e", 0.0232, 0.1802, 0.6283], ["F", "4e", 0.1832, 0.5879, 0.124], ["F", "4e", 0.3554, 0.2384, 0.8516], ["F", "4e", 0.4976, 0.6297, 0.8939], ["F", "4e", 0.4946, 0.0257, 0.1517]], "relaxed_in": "r²SCAN+U (U = 1 eV on Cr)", "starting_structure": "a measured one from the Crystallography Open Database"}, "values": {"refractive_index_at_long_wavelengths": 1.46, "electronic_permittivity": 2.14, "refractive_index_at_589_nm": 1.47, "refractive_index_at_589_nm_by_polarisation": {"at 43° from a": 1.47, "along b": 1.47, "at 47° from c": 1.48}, "birefringence_at_long_wavelengths": 0.012, "birefringence_at_589_nm": 0.013, "abbe_number": 80, "onset_of_direct_absorption_at_1_per_μm_eV": 6.11, "onset_above_band_gap_eV": 0.18, "onset_of_direct_absorption_at_10_per_μm_eV": 8.63, "direct_absorption_at_589_nm_per_μm": 0, "efficiency_of_an_ideal_solar_cell_0.5_μm_thick_by_direct_absorption_percent": 0.0}, "ground_state": {"method": "r²SCAN+U", "program": "dft", "energy_above_hull_meV_per_atom": 0, "magnetic_order": "ferromagnetic", "kind_of_order_is_decided_in_this_method": false}, "notes_on_the_results": {"notes": ["Every transition is moved up by 1.76 eV, which makes the least direct gap 5.96 eV, as in HSE06. The band gap in HSE06 is 5.93 eV, and without phonons nothing is absorbed between the two.", "The transition across r²SCAN+U's least direct gap, at the zone-boundary point k = (0.5, 0, 0), is forbidden or nearly so: its Kane energy 2|p|²/m is under 0.01 eV. The first transition at that point whose mean Kane energy is 1 eV or more lies 2.90 eV higher.", "The polarisations' onsets lie close together: their spread, from where one reaches 1 per μm to where all do, is 0.08 eV.", "Up to 13 eV, the mean ε₂, smoothed by 0.1 eV, has peaks of 3.4 at 10.2 eV and 1.8 at 11.5 eV.", "The remaining notes are on the crystal's structure and ground state.", "The magnetic order is undecided, since the lowest states are too close to rank with confidence.", "The gap depends on the order: in r²SCAN+U and on the same k-points, another state, with opposed spins and no net moment, has a gap that is 0.08 eV wider."]}, "run_times": {"this_property": ["HSE06 single point with band energies (36 atoms, 12 k-points, bands at 6 k-points, spin-polarised): 69 s on 16 vCPUs (AMD EPYC).", "r²SCAN+U single point with independent-particle optics (36 atoms, 90 k-points, 45-point k-mesh for the optics, 302 bands, k·p interpolation between the k-points, spin-polarised): 3.1 min on 16 vCPUs (AMD EPYC).", "r²SCAN+U single point with independent-particle optics (36 atoms, 90 k-points, 1 k-point for the optics, 102 empty bands, spin-polarised): 2.0 min on 16 vCPUs (AMD EPYC).", "Together these used 1.7 vCPU-hours."]}}